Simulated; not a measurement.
{"formula": "TaSbO4", "space_group": "Pnna", "property": "Seebeck coefficient against doping and temperature", "of": {"carriers": "holes"}, "method": {"name": "Boltzmann equation at a constant relaxation time, on HSE06's bands with spin–orbit coupling, as our own script fitted them to its levels and r²SCAN's", "program": "The DFT code and BoltzTraP2 26.3.1", "known_error": "In our only tests with gaps over 1 eV in r²SCAN, on three oxides and TiCoSb, whose gaps reach 2.2 eV, it fell short of all 14 measured coefficients, typically by a third. Our checks add no k-points between the lines that a note describes, so a value can occasionally be off by several times what they show, above all where many bands cross near an edge, as in a supercell."}, "notes": ["Each mass is that of one parabolic band with as many holes and the same conductivity or Seebeck coefficient.", "The values without an axis are for grains of all orientations side by side.", "While one sign of carrier conducts, the coefficient depends on how the relaxation time changes with energy, and not on its length. The second set of values has scattering in proportion to the density of states, which in doped crystals missed measurements by more, nearly always falling short, and sometimes had the wrong sign.", "Doping only moves the Fermi level in the static crystal's bands, which is crude at 10²¹ per cm³. Phonon drag and polarons are left out, and whether the crystal can be so doped or so heated isn't calculated.", "The remaining notes are on the crystal's structure and ground state.", "In a wide-gap oxide of Ti, V, Nb, Ta, Mo or W, the gap in r²SCAN is typically 0 to 15% below the measured edge of absorption, by our tests."], "caution": "Some of these results are doubtful; see the notes after them.", "structure": {"cell": {"a": 5.56, "b": 11.887, "c": 4.97}, "sites": [["Ta", "4d", 0.1236, 0.25, 0.25], ["Sb", "4c", 0.25, 0, 0.6958], ["O", "8e", 0.0808, 0.0948, 0.4165], ["O", "8e", 0.1513, 0.6991, 0.5075]], "relaxed_in": "r²SCAN", "starting_structure": "a calculated one from the Materials Project"}, "values": {"net_doping_per_cm3": [1e+18, 1e+19, 1e+20, 1e+21], "seebeck_coefficient_microvolt_per_K": {"300 K": [704, 506, 307, 109], "600 K": [761, 562, 364, 164], "900 K": [791, 592, 394, 194]}, "seebeck_coefficient_with_scattering_by_density_of_states_microvolt_per_K": {"300 K": [702, 503, 304, 100], "600 K": [748, 549, 350, 148], "900 K": [774, 575, 377, 176]}, "seebeck_coefficient_by_axis_microvolt_per_K": {"a": {"300 K": [709, 511, 312, 110], "600 K": [763, 565, 366, 166], "900 K": [794, 595, 397, 197]}, "b": {"300 K": [701, 502, 303, 103], "600 K": [753, 554, 355, null], "900 K": [null, null, null, null]}, "c": {"300 K": [700, 502, 305, 118], "600 K": [767, 568, 370, 171], "900 K": [794, 596, 397, 195]}}, "conductivity_over_relaxation_time_1e18_per_ohm_m_s": {"300 K": [0.0086, 0.086, 0.87, 10], "600 K": [0.0096, 0.096, 0.97, 10], "900 K": [0.0097, 0.097, 0.97, 9.8]}, "conductivity_over_relaxation_time_by_axis_1e18_per_ohm_m_s": {"a": {"300 K": [0.011, 0.12, 1.2, 14], "600 K": [0.013, 0.13, 1.3, 14], "900 K": [0.013, 0.13, 1.4, 14]}, "b": {"300 K": [0.0082, 0.082, 0.84, 9.2], "600 K": [0.0087, 0.087, 0.88, null], "900 K": [null, null, null, null]}, "c": {"300 K": [0.0061, 0.061, 0.61, 7.0], "600 K": [0.0069, 0.069, 0.7, 7.5], "900 K": [0.0072, 0.072, 0.72, 7.3]}}, "fermi_level_below_the_valence_band_top_eV": {"300 K": [-0.15, -0.09, -0.03, 0.07], "600 K": [-0.34, -0.22, -0.1, 0.05], "900 K": [-0.55, -0.37, -0.19, 0.02]}, "conductivity_mass_in_electron_masses": {"300 K": [3.3, 3.3, 3.2, 2.8], "600 K": [2.9, 2.9, 2.9, 2.8], "900 K": [2.9, 2.9, 2.9, 2.9]}, "seebeck_mass_in_electron_masses": {"300 K": [5.1, 5.1, 5.0, 4.0], "600 K": [4.0, 4.0, 3.9, 3.5], "900 K": [3.3, 3.3, 3.3, 3.0]}, "highest_power_factor_over_relaxation_time_1e10_W_per_m_K2_s": {"300 K": 13, "600 K": 27, "900 K": 37}, "doping_at_that_power_factor_per_cm3": {"300 K": 6e+20, "600 K": 1e+21, "900 K": 1e+21}, "seebeck_coefficient_at_that_power_factor_microvolt_per_K": {"300 K": 158, "600 K": 164, "900 K": 194}, "gap_of_these_bands_eV": 4.13}, "ground_state": {"method": "r²SCAN", "program": "dft", "energy_above_hull_meV_per_atom": 0, "magnetic_order": "none"}, "notes_on_the_results": {"notes": ["The bands are r²SCAN's, corrected by a fit to HSE06's own levels at 50 k-points. Near the edges the fit misses a point that is left out of it by about 8 meV, on average.", "The bands have a gap of 4.13 eV, against a gap of 3.36 eV in r²SCAN with spin–orbit coupling.", "Within 0.3 eV of their top, the valence bands have maxima at a point near k = (0, 0, 0.17) (2 valleys) and at the zone-boundary point k = (0, 0.5, 0) (one valley, 0.04 eV lower). Here k is in the reciprocal axes of the conventional cell. Valleys with a barrier of under 15 meV between them count as one. Where two bands cross, the interpolation can make the crossing look like a valley.", "The sums count the calculated bands' states within 1.2 eV of the band edges, with BoltzTraP2's limit on the Fermi function's argument (fd._FD_XMAX) set to 60. For the second set, our script finds the mean squared velocity at each energy in bins of 0.005 meV, on up to eight randomly shifted k-meshes.", "BoltzTraP2 interpolated the bands from 720 k-points that symmetry leaves distinct, and misses further points near the edges by about 2 meV. The crystal's lattice planes lie up to 11.9 Å apart, so each k-point near a band edge was put on a line of 16 across the zone, at right angles to those planes. As a check, the sums were repeated with lines of half as many, and with a Fourier series that is smoother from one line to the next, each time with other random shifts. That changes the given tables of Seebeck coefficients and conductivities by 5% or less, with a coefficient's size taken as at least 86 μV/K and at most 500. Any that it changes by over 5%, or doesn't give, is null, as is an axis's coefficient wherever its conductivity is. So is any mass or power factor that rests on one, or itself changes by over 10%, or whose best doping isn't settled.", "The highest power factor is sought among the dopings of 10¹⁷ to 10²¹ per cm³ that give the coefficient the carriers' own sign, and leave the Fermi level within 0.5 eV of the gap. At 600 and 900 K it is still rising at one of those limits."]}, "run_times": {"this_property": ["r²SCAN+SOC single point with band energies, 8 runs (24 atoms, 24 k-points): from 12 s (bands at 1 k-point) to 47 s (bands at 54 k-points) on 16 vCPUs (AMD EPYC), summing to 3.9 min.", "Gaussian-process model of a hybrid's correction to the bands, 4 runs: 2 to 3 s each on 4 vCPUs (AMD EPYC), summing to 9 s.", "HSE06+SOC single point with band energies, 7 runs (24 atoms, 18 k-points, bands at 6 k-points, light settings): 78 to 94 s each on 32 vCPUs (AMD EPYC), summing to 10 min.", "r²SCAN+SOC single point with band energies, 8 runs (24 atoms, 24 k-points): from 43 s (bands at 68 k-points) to 3.7 min (bands at 69 k-points) on 16 vCPUs (Intel Xeon), summing to 17 min.", "BoltzTraP2, band interpolation and Boltzmann transport, 3 runs (24 atoms, 16 bands): from 22 s (395 irreducible k-points) to 32 s (720 irreducible k-points) on 4 vCPUs (AMD EPYC), summing to 83 s.", "BoltzTraP2, band interpolation and search for valleys (24 atoms, 16 bands, 176 irreducible k-points): 3 s on 4 vCPUs (AMD EPYC).", "Together these used 11 vCPU-hours."]}}